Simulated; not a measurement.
{"formula": "Li2Sr3Zn2P4", "space_group": "P-3m1", "property": "spin–orbit splittings at the band edges", "method": {"name": "r²SCAN with spin–orbit coupling", "program": "dft", "known_error": "In our tests on 11 semiconductors with no atom heavier than tellurium, r²SCAN's split-off energies were typically 5% under the measured ones (in Carrier and Wei, arXiv:cond-mat/0403409), while its gaps are usually too narrow, and its spin splittings have had only one test against measurement (Sakano et al., arXiv:1205.3005)."}, "notes": ["The bands, and so the gap, were made self-consistent with spin–orbit coupling, with no atom moved.", "The crystal has an inversion, which with time reversal keeps every level twofold, so no band's spins are split."], "values": {"r²SCAN_gap_without_the_coupling_eV": 0.74, "r²SCAN_gap_with_the_coupling_eV": 0.72, "valence_top_at": "Γ", "conduction_bottom_at": "A", "valence_spin_splitting_meV": 0, "valence_spin_splitting_coefficient_α_eV_Å": 0, "conduction_spin_splitting_meV": 0, "conduction_spin_splitting_coefficient_α_eV_Å": 0}, "structure": {"cell": {"a": 4.23, "c": 15.178}, "sites": [["Li", "2d", "1/3", "2/3", 0.1354], ["Sr", "1a", 0, 0, 0], ["Sr", "2c", 0, 0, 0.2711], ["Zn", "2d", "1/3", "2/3", 0.5599], ["P", "2d", "1/3", "2/3", 0.3966], ["P", "2d", "1/3", "2/3", 0.8647]], "relaxed_in": "r²SCAN", "starting_structure": "a calculated one, made by putting other elements into a structure from the Materials Project or the Crystallography Open Database and relaxing it with the learned potential PET-OMat"}, "ground_state": {"method": "r²SCAN", "program": "dft", "energy_above_hull_meV_per_atom": 20, "magnetic_order": "none"}, "notes_on_the_results": {"notes": ["Without the coupling, the valence edge at Γ has three levels within 216 meV. With it, the second pair of levels there lies 34 meV lower than the first, and the third 239 meV lower. The closest fit to one threefold level has a split-off energy of 56 meV. That doesn't count as a value, since unrelated levels can fit an energy so far under their spread by chance.", "Without the coupling, the conduction edge isn't a threefold level that lies clear of the other bands, so it gets no split-off energy.", "The remaining notes are on the crystal's structure and ground state.", "At its size, the gap in r²SCAN is typically 20 to 40% too narrow, by our tests, and can be under half the real one."]}, "run_times": {"this_property": ["r²SCAN+SOC single point with band energies (11 atoms, 98 k-points, with a search for the band edges over many further k-points): 11 s on 16 vCPUs (Intel Xeon)."]}}